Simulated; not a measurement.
{"formula": "Cu2CdSnSe2S2", "space_group": "Fmm2", "property": "point defect", "of": {"defect": "F on S's site"}, "method": {"name": "DD-RSH-CAM supercell at one k-point, with the atoms held where r²SCAN left them after a search in PBEsol, and corrected for its size", "program": "VASP 6.6.1, with our DFT code for the band gap and the permittivities, and pydefect 0.10.1 for the correction", "known_error": "Seventeen donors' levels were 0.19 eV from measured ones on average, but the six deeper than 0.1 eV were 0.4 off and the worst 1.7."}, "notes": ["Charges from +1 to −1 were calculated, in a supercell of 48 atoms whose images lie 10.6 Å apart. There, at one mean-value k-point, away from Γ, VASP relaxed nine defect structures with PBEsol, and then, with r²SCAN, the best at each charge that the defect held. A relaxation stops, often at its first step in the second functional, once it is predicted to gain under 4 meV more in the first or 8 meV in the second, and that gain is counted. One that runs out of steps may have up to 50 meV left. The size correction (after Kumagai and Oba) uses a static permittivity of 12.5 to 12.8 by axis, from our DFT code's perturbation theory with r²SCAN. That functional gives this crystal a direct gap of only 0.19 eV, so the permittivity is a rough one, from a coarse k-mesh that avoids the points of high symmetry.", "Only the nearest neighbours are listed, so longer bonds may be left out.", "The remaining notes are on the crystal's structure and ground state.", "r²SCAN puts Cu's and Ag's filled d levels too high, so such a compound's gap is typically 0.6 to 1.1 eV too narrow, and can close."], "caution": "Some of these results are doubtful; see the notes after them.", "values": {"host_band_gap_eV": 1.14, "stable_charges": [1, 0], "further_charges_may_be_stable": true, "transition_levels": [{"charges": "+1/0", "above_valence_band_eV": null, "below_conduction_band_eV": null}]}, "structure": {"cell": {"a": 8.08, "b": 8.071, "c": 11.194}, "sites": [["Cu", "8b", 0.25, 0.25, 0], ["Cd", "4a", 0, 0, 0.2282], ["Sn", "4a", 0, 0, 0.7345], ["Se", "8d", 0.2464, 0, 0.8776], ["S", "8c", 0, 0.2393, 0.5976]], "relaxed_in": "r²SCAN", "starting_structure": "a calculated one from the Open Quantum Materials Database"}, "ground_state": {"method": "r²SCAN", "program": "our DFT code", "energy_above_hull_meV_per_atom": 20, "magnetic_order": "none"}, "notes_on_the_results": {"notes": ["Those differ slightly, which adds to the error of any difference between the runs, and can by itself fail a check.", "VASP then ran DD-RSH-CAM on three of the defect's structures and on the perfect cell, with the atoms held. Those are the states that were stable in r²SCAN or might become so, and the hybrid hasn't tested any other charge. The valence-band top is the perfect cell's highest level, moved by r²SCAN's step from its k-point to the true top, and the gap of 1.1 eV is DD-RSH-CAM's by our DFT code. These values leave out spin–orbit coupling, which narrows the ground state's gap by 0.02 eV. DD-RSH-CAM's share of exact exchange falls from 100% at short range to 9% at long range, which is the inverse of the crystal's electronic permittivity, and is half way between at 0.4 Å. In our tests DD-RSH-CAM gives Cu₂O its measured gap, but makes those of CuCl, CuBr and CuI 0.5 to 0.8 eV too wide.", "As the Fermi level rises through the gap, the defect's charge goes from +1 to 0. (+1/0) isn't settled: at a charge of 0, not every starting structure settled in the search for a distortion that traps its electron. It isn't known whether the defect can turn negative.", "Counting from the valence-band top, the study from r²SCAN's energies, in HSE06's gap of 0.9 eV, has (+1/−1) unsettled at 0.81 eV.", "At a charge of +1, it has 1 Sn at 2.04 Å and 1 Cd at 2.39 Å, where S had 2 Cu at 2.30 Å, 1 Sn at 2.47 Å and 1 Cd at 2.56 Å (of which 2 Cu are now 3.45 to 3.52 Å away), and lies 0.8 Å off the site, and 2 Cu atoms have moved 0.7 Å away from the defect's site.", "These further numbers aren't settled. By DD-RSH-CAM's own states, at +1, 0 and −1, (+1/0) lies 0.33 eV inside the conduction band."]}, "run_times": {"this_property": ["Our DFT code, r²SCAN DFPT permittivity and Born charges with their ground state (8 atoms, 200 k-points, 10×10×10 k-mesh for the density and further k-points of its own for the field's response): 86 s on 16 vCPUs (AMD EPYC).", "Our DFT code, RPA@r²SCAN dielectric matrix at one q-point with its ground state (8 atoms, 4 k-points, 761 empty bands, 150 eV screening cutoff): 35 s on 16 vCPUs (AMD EPYC).", "Our DFT code, DD-RSH-CAM single point (8 atoms, 75 k-points): 86 s on 16 vCPUs (AMD EPYC).", "Our DFT code, DD-RSH-CAM's screened stand-in single point with band energies (8 atoms, 75 k-points, bands at 2 k-points): 78 s on 16 vCPUs (AMD EPYC).", "Our DFT code, r²SCAN single point (8 atoms, 4×4×4 k-mesh): 8 s on 4 vCPUs (AMD EPYC).", "Our DFT code, HSE06 single point with band energies, 2 runs (8 atoms, 75 k-points): 71 s (bands at 2 k-points) and 96 s (bands at 4 k-points) on 16 vCPUs (AMD EPYC).", "Our DFT code, HSE06 single point (8 atoms, 75 k-points): 55 s on 16 vCPUs (AMD EPYC).", "Our DFT code, r²SCAN single point with band energies (8 atoms, 5×5×5 k-mesh, bands at 4 k-points): 13 s on 4 vCPUs (AMD EPYC).", "Our DFT code, r²SCAN DFPT permittivity and Born charges with their ground state (8 atoms, 4×4×4 k-mesh): 3.3 min on 16 vCPUs (AMD EPYC).", "Our DFT code, r²SCAN DFPT Γ-point phonons with their ground state (8 atoms, 4×4×4 k-mesh): 11 min on 16 vCPUs (AMD EPYC).", "pydefect, finite-size charge corrections, 15 runs: 2 to 3 s each on 4 vCPUs, summing to 37 s.", "Its runs, timed or not, include those on the perfect crystal, and the semilocal search for the defect's structures."]}}